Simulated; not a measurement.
{"formula": "Ca4Au3Sn", "space_group": "R-3m", "property": "Mössbauer parameters", "of": {"nucleus": "119Sn"}, "method": {"name": "r²SCAN", "program": "dft", "known_error": "In our tests its isomer shifts missed 27 measured ones by 0.12 mm/s on average, and its splittings were typically a quarter off, and too large for tin(II)."}, "notes": ["The parameters are for atoms at rest. Velocities are for the γ ray of 23.87 keV. The splitting has the sign of eQVzz, for the excited level's tabulated quadrupole moment Q of −132 mb (Stone, IAEA, INDC(NDS)-0833, 2021).", "The isomer shift is against CaSnO₃ or SnO₂, from the density at the nucleus by a straight line that is fitted to the measured shifts of 27 sites. How well it ranks similar crystals hasn't been tested.", "Spin–orbit coupling is left out, which can move the gradients at and beside Au and Sn. In our tests it moved some heavy elements' by next to nothing, and Bi's in Bi₂Se₃ by over half."], "structure": {"cell": {"a": 5.164, "c": 25.6}, "sites": [["Ca", "6c", 0, 0, 0.1212], ["Ca", "6c", 0, 0, 0.3722], ["Au", "3a", 0, 0, 0], ["Au", "6c", 0, 0, 0.25], ["Sn", "3b", 0, 0, 0.5]], "relaxed_in": "r²SCAN", "starting_structure": "a calculated one from the Alexandria database"}, "values": {"sites": {"Sn": {"isomer_shift_mm_per_s": 2.07, "quadrupole_splitting_mm_per_s": -0.06, "Vzz_1e21_V_per_m2": 0.74, "asymmetry": 0, "Vzz_axis": "along c (towards a neighbouring Ca)"}}}, "ground_state": {"method": "r²SCAN", "program": "dft", "energy_above_hull_meV_per_atom": 22, "magnetic_order": "none"}, "notes_on_the_results": {"notes": ["By Löwdin's projections, Sn's valence shell holds 1.48 s and 3.48 p electrons, of which the p orbital along the axis of Vzz holds 1.16 electrons, and the two across it 1.16 each on average. These counts move charge from anions to cations, so they compare only between sites with like neighbours, and to about 0.03 electron. In our tests an imbalance of under 0.2 electron followed the gradient poorly. In a few test crystals an s electron was worth about +3.6 mm/s of shift, and a p electron −0.4."]}, "run_times": {"this_property": ["r²SCAN single point with electric field gradients, 2 runs (8 atoms): 12 s (1,323 k-points) and 13 s (2,048 k-points) on 16 vCPUs (AMD EPYC).", "r²SCAN single point (8 atoms, 500 k-points): 26 s on 4 vCPUs (AMD EPYC).", "Together these used 8.4 vCPU-minutes."]}}